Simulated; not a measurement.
{"formula": "Ni3Se4", "space_group": "C2/m", "property": "orbital make-up of the electronic states", "method": {"name": "r²SCAN, with Löwdin's projections of the states", "program": "our DFT code", "known_error": "In our tests on 61 crystals, our DFT code and VASP agreed within 0.05 eV on a centre and 1 point on a share nine times in ten, but another choice of orbitals often changes a share by 10 to 60% of itself, and typically moves a centre by 0.1 eV, or by 0.3 for an early metal's d and 0.7 for a metal's p."}, "notes": ["Our DFT code projects the states on free atoms' orbitals, made orthogonal by Löwdin's method, and our own script averages over energy, so counts and shares are approximate.", "A shell's centre is the mean energy of the middle 80% of its filled states, over all its element's atoms, and its marks are the means around their 10% and 90% points. Its count includes its share of the bonds, so a formally empty shell has one too.", "Energies are from the Fermi level, and states are counted down to −12 eV, or −17 for Se 4p. A shell may have gaps between its marks, so its centre is a mean and needn't be a level. Weight in a distant band can pull a mark far out, and the centre too.", "Densities of states are of both spins, and are converged to about 5%, except beside narrow peaks and in dips. Those at the Fermi level are averaged over about 0.1 eV, so beside a steep edge they take in its tail.", "The rest of the states lies in shells that aren't named, such as most elements' outer s, or in no orbital, as between the atoms. Most metals' empty p shells aren't projected on, so their neighbours' counts and shares take in part of that weight.", "These states are calculated without spin–orbit coupling, which would split Se 4p.", "The remaining notes are on the crystal's structure and ground state.", "A real form can lie above another if it is made at high pressure or temperature. DFT can also misrank two forms, as r²SCAN puts rutile above anatase, and hcp Co above bcc.", "Without a U, r²SCAN can turn an insulating sulfide or selenide with moments into a metal, as r²SCAN did GaV₄S₈ in our tests, though most such metals had no gap in HSE06 either.", "r²SCAN can give a metal moments that are too large, or that the real one lacks, and can choose the wrong order."], "structure": {"cell": {"a": 12.334, "b": 3.637, "c": 6.22, "beta": 121.59}, "sites": [["Ni", "2a", 0, 0, 0], ["Ni", "4i", 0.2598, 0, 0.2464], ["Se", "4i", 0.1218, 0, 0.7851], ["Se", "4i", 0.3663, 0, 0.7075]], "relaxed_in": "r²SCAN", "starting_structure": "a measured one from the Crystallography Open Database"}, "values": {"filled_shells": {"Ni 3d": {"electrons_per_atom": 8.6, "centre_eV": -2.53, "lower_mark_eV": -4.4, "upper_mark_eV": -1.2}, "Se 4p": {"electrons_per_atom": 4.5, "centre_eV": -3.95, "lower_mark_eV": -6.4, "upper_mark_eV": -1.0}}, "states_at_the_fermi_level_per_eV_per_atom": 0.42, "mean_states_per_eV_per_atom_in_ranges_from_the_fermi_level": {"−1.5 to 0 eV": 0.68, "−0.3 to 0 eV": 0.44, "0 to 0.3 eV": 0.44, "0 to 1.5 eV": 0.6}, "shares_at_the_fermi_level_percent": {"Se 4p": 59, "Ni 3d": 36, "the rest": 5}, "states_at_the_fermi_level_per_eV_per_atom_of_its_element": {"Ni 3d": 0.35, "Se 4p": 0.43}}, "ground_state": {"method": "r²SCAN", "program": "our DFT code", "energy_above_hull_meV_per_atom": 40, "magnetic_order": "ferrimagnetic"}, "notes_on_the_results": {"notes": ["Within 1.5 eV of the Fermi level the density of states, per eV and atom and averaged over about 0.1 eV, is highest (1.06) at the lower end of that range. Within 1.5 eV of the Fermi level it is lowest (0.39) at +0.05 eV.", "The remaining notes are on the crystal's structure and ground state.", "The crystal lies 40 meV per atom above another structure of this formula, one from the Materials Project in space group Fd-3m."]}, "run_times": {"this_property": ["Our DFT code, r²SCAN single point with density of states (7 atoms, 700 k-points, 4,332-point k-mesh for the density of states, spin-polarised): 83 s on 16 vCPUs (AMD EPYC)."]}}